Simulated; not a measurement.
{"formula": "Ba5SrZn6", "space_group": "Cmmm", "property": "relaxed structure and formation energy", "method": {"name": "r²SCAN", "program": "dft", "known_error": "On alloys and other crystals with few anions or none in our tests, it missed measured formation enthalpies by 0.05 eV per atom and volumes by 1.5% on average. Its competing phases and elements may have used any of our builds. Put on one zero, their energies agreed within 0.13 meV per atom in nine of ten, but about one magnetic run in fifty ended in another state."}, "notes": ["A learned potential took the relaxation's first steps, and DFT finished it. No distortion of lower symmetry was looked for, except any that an order of spins or orbitals brings, so the crystal may be unstable against one.", "The hull is built from a list of measured and predicted phases of these elements, in the same method. Most of those were relaxed by a learned potential and then loosely by DFT, which in a few left the potential's cell as it was.", "The states at the Fermi level are averaged over about 0.1 eV.", "A label such as Ba1 counts that element's sites, in the structure's order.", "The formation energy is relative to bcc Ba, fcc Sr (ferromagnetic in r²SCAN, unlike the real metal; the moments lower that metal by about 8 meV per Sr atom) and hcp Zn.", "Our list of phases has no other structure of this formula, so none was compared."], "values": {"formation_energy_eV_per_atom": -0.157, "energy_above_hull_meV_per_atom": 37, "cohesive_energy_eV_per_atom": 1.89, "band_gap_eV": 0.0, "states_at_fermi_level_per_eV_per_atom": 0.68, "unenhanced_sommerfeld_coefficient_mJ_per_K2_per_mol_of_atoms": 1.6, "density_g_per_cm3": 4.87, "volume_Å3_per_atom": 33.14, "magnetic_order": "none", "dimensions_of_bonding": 3, "is_polar": false, "nearest_neighbours_Å": {"Sr–Zn": 3.43, "Ba–Zn": 3.46}, "neighbours": {"Ba1": "8 Zn (4 at 3.49 and 4 at 3.55 Å), 2 Sr at 4.02 Å and 4 Ba at 4.07 Å", "Ba2": "8 Zn (4 at 3.53, 2 at 3.56 and 2 at 3.57 Å) and 6 Ba (2 at 4.02, 2 at 4.05 and 2 at 4.07 Å)", "Ba3": "8 Zn (2 at 3.46, 4 at 3.48 and 2 at 3.52 Å), 4 Ba (2 at 4.02 and 2 at 4.06 Å) and 2 Sr at 4.06 Å", "Sr": "8 Zn (4 at 3.43 and 4 at 3.46 Å) and 6 Ba (2 at 4.02 and 4 at 4.06 Å)", "Zn1": "2 Sr at 3.46 Å and 6 Ba (2 at 3.46, 2 at 3.55 and 2 at 3.56 Å)", "Zn2": "1 Sr at 3.43 Å and 7 Ba at 3.48 to 3.57 Å"}, "shortest_distances_of_other_pairs_Å": {"Zn–Zn": 3.85}, "lowest_mixture_of_other_formulas": [{"formula": "Ba2Zn", "space_group": "I4/mmm", "share_of_atoms": 0.438, "formation_energy_eV_per_atom": -0.149, "structure_is_from": "the Materials Project"}, {"formula": "Ba2Zn3", "space_group": "Immm", "share_of_atoms": 0.312, "formation_energy_eV_per_atom": -0.215, "structure_is_from": "Alexandria"}, {"formula": "SrZn2", "space_group": "Imma", "share_of_atoms": 0.25, "formation_energy_eV_per_atom": -0.246, "structure_is_from": "the Materials Project"}], "energy_above_that_mixture_meV_per_atom": 37}, "structure": {"cell": {"a": 5.741, "b": 17.219, "c": 8.046}, "sites": [["Ba", "2a", 0, 0, 0], ["Ba", "4i", 0, 0.3328, 0], ["Ba", "4j", 0, 0.3332, 0.5], ["Sr", "2d", 0, 0, 0.5], ["Zn", "4l", 0, 0.5, 0.2607], ["Zn", "8n", 0, 0.1635, 0.2555]], "relaxed_in": "r²SCAN", "before_relaxation": {"source": "a calculated one from the Alexandria database", "space_group": "Cmmm", "cell": {"a": 5.776, "b": 17.328, "c": 8.136}, "sites": [["Ba", "2a", 0, 0, 0], ["Ba", "4i", 0, 0.3323, 0], ["Ba", "4j", 0, 0.3342, 0.5], ["Sr", "2d", 0, 0, 0.5], ["Zn", "4l", 0, 0.5, 0.2577], ["Zn", "8n", 0, 0.1646, 0.2547]]}}, "notes_on_the_results": {"notes": ["The relaxed crystal is itself among the listed phases, one from Alexandria.", "No lower state came from starting with parallel or opposed spins."]}, "run_times": {"relaxation_and_ground_state": ["The learned potential PET-MAD, first guess at the structure, which DFT may not use (12 atoms): 16 s on 4 vCPUs (AMD EPYC).", "r²SCAN single point, 8 runs (12 atoms): from 11 s (72 k-points, light settings) to 55 s (72 k-points, spin-polarised, light settings) on 4 vCPUs (AMD EPYC), summing to 4.0 min.", "r²SCAN single point, 4 runs: from 12 s to 18 s (both of those: 12 atoms, 72 k-points, spin-polarised, light settings) on 16 vCPUs (AMD EPYC), summing to 58 s.", "r²SCAN relaxation (12 atoms, 120 k-points, 4 steps): 13 s on 16 vCPUs (AMD EPYC).", "r²SCAN single point with band energies (12 atoms, 144 k-points, bands at 118 k-points): 30 s on 16 vCPUs (Intel Xeon).", "Together these used 44 vCPU-minutes."]}}